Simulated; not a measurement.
{"formula": "Y2SiO5", "space_group": "P2_1/c", "property": "point defect", "of": {"defect": "Mg on Y's site", "site": ["Y", "4e", 0.0268, 0.1253, 0.2325]}, "method": {"name": "r²SCAN supercell at one k-point, searched from several starting structures in PBEsol, corrected for its size, and set against HSE06's band edges", "program": "VASP 6.6.1, with our DFT code for the band edges and the permittivity, and pydefect 0.10.1 for the correction", "known_error": "Twenty-four acceptors' levels were 0.26 eV from measured ones on average, and mostly too deep, and localised holes were up to 0.8 eV too deep; formation energies were 0.5 eV off for Schottky and Frenkel pairs, nearly all in halides, and a like calculation of neutral oxygen vacancies was 0.8 eV off."}, "notes": ["The remaining notes are on the crystal's structure and ground state.", "The gap in r²SCAN is typically 20 to 30% too narrow, by our tests."], "caution": "Some of these results are doubtful; see the notes after them.", "structure": {"cell": {"a": 9.051, "b": 6.872, "c": 6.689, "beta": 106.13}, "sites": [["Y", "4e", 0.0268, 0.1253, 0.2325], ["Y", "4e", 0.3763, 0.1394, 0.0621], ["Si", "4e", 0.2995, 0.5884, 0.0277], ["O", "4e", 0.1153, 0.6352, 0.9922], ["O", "4e", 0.1139, 0.119, 0.94], ["O", "4e", 0.292, 0.0713, 0.3404], ["O", "4e", 0.3747, 0.0487, 0.728], ["O", "4e", 0.3961, 0.7188, 0.5216]], "relaxed_in": "r²SCAN", "starting_structure": "a calculated one from the Open Quantum Materials Database"}, "values": {"host_band_gap_eV": 6.52, "stable_charges": [2, 0, -1], "further_charges_may_be_stable": true, "transition_levels": [{"charges": "+2/0", "above_valence_band_eV": null, "below_conduction_band_eV": null}, {"charges": "0/-1", "above_valence_band_eV": 1.24, "below_conduction_band_eV": 5.28, "kind": "hole localised at the defect"}], "formation_energy_with_fermi_level_at_valence_band_top_eV": {"+2": 0.63, "+1": 1.45, "0": 2.09, "-1": 3.33}, "formation_energy_with_fermi_level_in_mid_gap_eV": 0.07, "growth_for_these_energies": {"favours_the_defect": "most", "chemical_potentials_from_elements_at_0_K_eV": {"Mg": -4.85, "Y": -8.1}, "in_equilibrium_with": ["O₂ gas at 1000 K and 1 bar", "solid Mg₂SiO₄ from the Materials Project"]}, "unpaired_electrons": {"+2": 1, "0": 1, "-1": 0}, "capture_of_a_carrier": {"charge_before": 0, "captures": "electron", "zero_phonon_line_eV": 5.28, "relaxation_energy_eV": 1.58, "mean_phonon_energy_meV": 69, "huang_rhys_factor": 23.0, "classical_barrier_to_nonradiative_capture_eV": 2.17, "emission_peak_if_radiative_eV": 3.7, "emission_width_at_300_K_eV": 0.83}}, "ground_state": {"method": "r²SCAN", "program": "our DFT code", "energy_above_hull_meV_per_atom": 12, "magnetic_order": "none"}, "notes_on_the_results": {"notes": ["Charges from +3 to −1 were calculated, in a supercell of 64 atoms whose images lie 9.6 Å apart. There, at one mean-value k-point, away from Γ, VASP relaxed 16 defect structures with PBEsol, and then, with r²SCAN, the best at each charge that the defect held. A relaxation stops, often at its first step in the second functional, once it is predicted to gain under 4 meV more in the first or 8 meV in the second, and that gain is counted. One that runs out of steps may have up to 50 meV left. The size correction (after Kumagai and Oba) uses a static permittivity of 12.0 to 13.8 by axis. Of two sites it is on the one that is lowest at a charge of −1, by 0.47 eV in PBEsol. Its other charges were started only there, and on another site its levels may differ.", "Aligned by the mean electrostatic potential, HSE06's valence-band top lies 0.80 eV below r²SCAN's, and its conduction-band bottom 0.31 eV above r²SCAN's, whose gap is 5.41 eV with the supercell's settings. Unless it is said below, a deep level stays put while those edges move, so its depth changes by that edge's shift.", "The level (+2/0) isn't settled, since if the localised hole comes out too deep, it comes out too near the valence band. The crossing (+2/−1) doesn't depend on that, and lies 0.90 eV above the valence-band top. At the level (0/−1) the hole is localised on a pair of O that were 2.65 Å apart. Its energy is taken from the orbital that it empties, in the distorted cell with that orbital filled, since r²SCAN would spread it out, and moves with the valence-band top from r²SCAN to HSE06.", "At a charge of −1, it has 5 O at 2.10 to 2.20 Å, where Y had 7 O at 2.23 to 2.52 Å (of which 2 O are now 3.00 Å away), and lies 0.3 Å off the site. At a charge of +2, with one unpaired electron and 75% of the atoms' spin on two O, it has 5 O at 1.92 to 2.19 Å, where Y had 7 O at 2.23 to 2.52 Å (of which 2 O are now 2.76 to 2.86 Å away), and lies 0.6 Å off the site, and one O atom has moved 1.6 Å off its site. At a charge of 0 the defect has the localised hole. It is shared by two O, which close from 2.65 to 2.21 Å and hold 42% of its orbital each.", "At a charge of 0 the defect can capture an electron from the conduction-band bottom, which frees 5.28 eV. The atoms then move, by 3.3 amu^½ Å in mass-weighted distance, and give 1.58 eV to phonons, so the emission peaks at 3.70 eV. Of that relaxation, 0.36 eV is the correction for the cell's size, mostly for the ions' polarisation beyond it. The motion and its forces are only those within the cell. By the forces that set off that motion, the phonons' mean energy is 69 meV, and so the Huang–Rhys factor is 23. That makes the band 0.78 eV wide at half its height in the cold, and 0.83 eV at 300 K. The two states' parabolas cross 2.2 eV up, which is the classical barrier to capture without light. Any error in HSE06's gap passes into these energies. Stiff modes rule the phonons' mean energy, so the Huang–Rhys factor is a lower bound. The electron is taken from its band's edge, though by this method it first traps itself in this crystal, by 0.55 eV, which would lower the zero-phonon line by as much. In our tests in GaN, this method's emission peaks were 0.15 to 0.9 eV too low.", "By this method a hole also traps itself in the perfect crystal, by 0.96 eV, so no more than the rest of its depth binds it to the defect.", "These numbers aren't settled, and are only for information. Counted from the valence-band top, the runs put the level (+2/0) at 0.73 eV.", "O₂ is taken as no richer than at 1000 K and 1 bar, and all else is at 0 K. With the Fermi level less than 3.19 eV below the conduction-band bottom its energy is below zero, so it would form until it had pushed the Fermi level back.", "Only the nearest neighbours are listed, so longer bonds may be left out. HSE06 often makes so wide a gap too narrow, by a few tenths of an eV or, in the widest, by over 2 eV, so levels may lie further from one edge or both than is given, and one just inside the true gap may be missed. The edges' error also passes into the formation energies of charged states, and of those with a shallow or localised carrier.", "The remaining notes are on the crystal's structure and ground state.", "The crystal lies 12 meV per atom above another structure of this formula, a measured one (COD 1542007) in space group C2/c."]}, "run_times": {"this_property": ["Our DFT code, r²SCAN single point (32 atoms, 24 k-points): 12 s on 4 vCPUs (AMD EPYC).", "Our DFT code, HSE06 single point with band energies (32 atoms, 18 k-points, bands at 2 k-points): 91 s on 16 vCPUs (AMD EPYC).", "Our DFT code, r²SCAN single point with band energies (32 atoms, 54 k-points, bands at 4 k-points): 13 s on 16 vCPUs (AMD EPYC).", "Our DFT code, r²SCAN DFPT Γ-point phonons, permittivity and Born charges with their ground state (32 atoms, 24 k-points, further k-points of its own for the field's response): 72 s on 16 vCPUs (AMD EPYC).", "pydefect, finite-size charge corrections, 27 runs: 2 to 4 s each on 4 vCPUs (AMD EPYC), summing to 78 s.", "Its runs, timed or not, include those on the perfect crystal, and any on an element, but not those behind its hull of competing phases."]}}